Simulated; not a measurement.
{"formula": "RuO2", "space_group": "Pa-3", "property": "the elastic constants, and the bulk, shear and Young's moduli", "method": {"name": "small strains, starting from the crystal as relaxed in SCAN", "program": "VASP 6.6.1", "run_in": "SCAN", "as_run": ["VASP strained the relaxed crystal, in SCAN."], "in_general": "The cell is strained slightly along each independent direction, its atoms are relaxed, and the elastic constants are read from the stresses, in the ground state's own method and magnetic order. The moduli are Hill's means for a dense polycrystal at 0 K. They say how a perfect crystal gives at first, and nothing of when it yields or breaks. Our DFT code, VASP or ABINIT gives the forces and stresses, and our own scripts fit the constants to them. Outside our DFT code they also relax the atoms, and they correct VASP's stress for its cutoff.", "caveats": ["The ground state's runs didn't search the filling of the open d or f shell, so a state of lower energy, perhaps with a gap, may have been missed."]}, "notes": ["VASP strained the relaxed crystal, in SCAN."], "values": {"bulk_modulus_in_GPa": 275, "shear_modulus_in_GPa": 158, "Young's_modulus_in_GPa": 398}, "structure": {"cell": {"a": 4.849}, "sites": [["Ru", "4a", 0, 0, 0], ["O", "8c", 0.3504, 0.3504, 0.3504]], "relaxed_in": "SCAN", "starting_structure": "a calculated one from the Materials Project"}, "notes_on_the_results": {"notes": ["Elastic constants in GPa (atoms relaxed under strains of about 2%, averaged over magnetic domains): C₁₁ = 452, C₁₂ = 186, C₄₄ = 177.", "A polycrystal, by Hill's mean: bulk modulus 275 GPa, shear modulus 158 GPa, Young's modulus 398 GPa, Poisson's ratio 0.26."]}, "run_times": {"this_calculation": ["The learned potential PET-OMat, finite-difference Hessian to precondition DFT's relaxation, 7 runs (12 atoms): 12 to 13 s each on 4 vCPUs (AMD EPYC), summing to 85 s.", "VASP, SCAN relaxation in a fixed cell for the elastic constants, 7 runs (12 atoms, 12×12×12 k-mesh, spin-polarised): from 37 min (4 steps) to 2.7 h (5 steps) on 32 vCPUs, summing to 11 h.", "Together these used 337 vCPU-hours."]}}